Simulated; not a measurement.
{"series": "Ions by the loss of X from Ru(allyl)X, in the gas", "what_changes": "the ligand X", "about": "These values are gathered from the members' own records, and the series may have further members that aren't given here. A pair of members is compared in the methods that have both. The methods disagree on it if two put it in opposite orders, each by more than any stated margin, and it's otherwise too close to tell if one is within that margin. Signs are counted likewise. A percentage is null where the mean size is within the margin. Agreement between methods doesn't show that they're right.", "quantities": [{"quantity": "the threshold at 0 K of dissociative attachment, with the electron on what is lost, in eV", "methods_and_checks": ["A threshold is the least energy that an electron has to bring for the parts at rest, with no barrier or resonance calculated, and a negative one means that the step gives out energy. Single points in PySCF, in a triple-zeta basis with diffuse functions (quadruple zeta for CCSD(T)), on ωB97X-D3(BJ) structures, with a shared spin–orbit shift and, unless the value is vertical, zero-point energy. A member may never have been made. Each ion has the lowest form that any start reached. Other isomers weren't searched for, and may lie lower. Thresholds of attachment aren't checked against measurements."], "members": [{"member": "e⁻ + RuCp(allyl) → Ru(allyl) + Cp⁻ (X = Cp)", "ωB97M-V": 2.55, "PBE0-D3(BJ)": 2.55, "r²SCAN-D4": 2.63, "B2GP-PLYP-D3(BJ)": 2.82}, {"member": "e⁻ + Ru(allyl)2 → Ru(allyl) + allyl⁻ (X = allyl, allyl)", "note": "The triplet of Ru(allyl)2 lies too close to its singlet to be sure of its spin.", "ωB97M-V": 2.57, "PBE0-D3(BJ)": 2.66, "CCSD(T)": 2.9}, {"member": "e⁻ + Ru(allyl)Br → Ru(allyl) + Br⁻ (X = Br)", "ωB97M-V": 0.26, "PBE0-D3(BJ)": 0.43, "r²SCAN-D4": 0.52, "B2GP-PLYP-D3(BJ)": 0.35, "CCSD(T)": 0.35}, {"member": "e⁻ + Ru(allyl)I → Ru(allyl) + I⁻ (X = I)", "ωB97M-V": -0.04, "PBE0-D3(BJ)": 0.14, "r²SCAN-D4": 0.2, "B2GP-PLYP-D3(BJ)": 0.1, "CCSD(T)": 0.06}]}, {"quantity": "the threshold at 0 K of dissociative ionisation, in eV", "methods_and_checks": ["A threshold is the least energy that an electron has to bring for the parts at rest, with no barrier or resonance calculated, and a negative one means that the step gives out energy. Single points in PySCF, in a triple-zeta basis with diffuse functions (quadruple zeta for CCSD(T)), on ωB97X-D3(BJ) structures, with a shared spin–orbit shift and, unless the value is vertical, zero-point energy. A member may never have been made. Each ion has the lowest form that any start reached. Other isomers weren't searched for, and may lie lower. The check that follows covers only the members that are marked as within it. On 16 measured thresholds of dissociative ionisation (of halomethanes, three hydrides and three carbonyls), ωB97M-V is off by a mean of 0.25 eV (2.1%), which passes the limit of 3% that was set beforehand, as do its trends."], "members": [{"member": "e⁻ + RuCp(allyl) → Ru(allyl)⁺ + Cp + 2 e⁻ (X = Cp)", "ωB97M-V": 10.83, "PBE0-D3(BJ)": 10.77, "r²SCAN-D4": 10.84, "B2GP-PLYP-D3(BJ)": 11.29}, {"member": "e⁻ + Ru(allyl)2 → Ru(allyl)⁺ + allyl + 2 e⁻ (X = allyl, allyl)", "note": "ωB97M-V is 0.43 eV from CCSD(T) for this value, so the main value is unsure. CCSD(T) is unsure, since its triples move it by 0.71 eV for this value. Its own record has more doubts.", "ωB97M-V": 9.55, "PBE0-D3(BJ)": 9.55, "r²SCAN-D4": 9.67, "B2GP-PLYP-D3(BJ)": 9.97, "CCSD(T)": 9.98}, {"member": "e⁻ + Ru(allyl)Br → Ru(allyl)⁺ + Br + 2 e⁻ (X = Br)", "ωB97M-V": 9.98, "PBE0-D3(BJ)": 10.18, "r²SCAN-D4": 10.37, "B2GP-PLYP-D3(BJ)": 10.22, "CCSD(T)": 10.22}, {"member": "e⁻ + Ru(allyl)I → Ru(allyl)⁺ + I + 2 e⁻ (X = I)", "ωB97M-V": 9.37, "PBE0-D3(BJ)": 9.6, "r²SCAN-D4": 9.73, "B2GP-PLYP-D3(BJ)": 9.65, "CCSD(T)": 9.6}], "agreement": {"margin": 0.05, "all methods": {"on_each_member's_sign": {"agree": 4, "disagree": 0}, "on_each_pair's_order": {"agree": 5, "disagree": 1}}, "PBE0-D3(BJ) against ωB97M-V": {"on_each_member's_sign": {"agree": 4, "disagree": 0}, "on_each_pair's_order": {"agree": 5, "disagree": 0, "too_close_to_tell": 1}, "mean_difference": 0.0925, "mean_absolute_difference_as_percent_of_the_mean_size": 1.2, "mean_absolute_difference_in_changes_between_members_as_percent_of_their_mean_size": 22.2}, "r²SCAN-D4 against ωB97M-V": {"on_each_member's_sign": {"agree": 4, "disagree": 0}, "on_each_pair's_order": {"agree": 5, "disagree": 1}, "mean_difference": 0.22, "mean_absolute_difference_as_percent_of_the_mean_size": 2.2, "mean_absolute_difference_in_changes_between_members_as_percent_of_their_mean_size": 28.7}, "B2GP-PLYP-D3(BJ) against ωB97M-V": {"on_each_member's_sign": {"agree": 4, "disagree": 0}, "on_each_pair's_order": {"agree": 6, "disagree": 0}, "mean_difference": 0.35, "mean_absolute_difference_as_percent_of_the_mean_size": 3.5, "mean_absolute_difference_in_changes_between_members_as_percent_of_their_mean_size": 16.6}, "CCSD(T) against ωB97M-V": {"on_each_member's_sign": {"disagree": 0}, "on_each_pair's_order": {"disagree": 0}, "mean_difference": 0.3, "mean_absolute_difference_as_percent_of_the_mean_size": 3.1, "mean_absolute_difference_in_changes_between_members_as_percent_of_their_mean_size": 32.8}}}, {"quantity": "the threshold at 0 K of dissociative attachment, with the electron on what remains, in eV", "methods_and_checks": ["A threshold is the least energy that an electron has to bring for the parts at rest, with no barrier or resonance calculated, and a negative one means that the step gives out energy. Single points in PySCF, in a triple-zeta basis with diffuse functions (quadruple zeta for CCSD(T)), on ωB97X-D3(BJ) structures, with a shared spin–orbit shift and, unless the value is vertical, zero-point energy. A member may never have been made. Each ion has the lowest form that any start reached. Other isomers weren't searched for, and may lie lower. Thresholds of attachment aren't checked against measurements."], "members": [{"member": "e⁻ + RuCp(allyl) → Ru(allyl)⁻ + Cp (X = Cp)", "note": "The triplet of Ru(allyl)⁻ lies too close to its singlet to be sure of its spin. In ωB97M-V, Ru(allyl)⁻ is a mixture of spins (⟨S²⟩ is 0.88, against 0.00 for a pure singlet), and no energy is corrected for that. Its own record has more doubts.", "ωB97M-V": 4.06, "PBE0-D3(BJ)": 3.91, "r²SCAN-D4": 3.83, "B2GP-PLYP-D3(BJ)": 4.32}, {"member": "e⁻ + Ru(allyl)2 → Ru(allyl)⁻ + allyl (X = allyl, allyl)", "note": "The triplet of Ru(allyl)2 lies too close to its singlet to be sure of its spin. The triplet of Ru(allyl)⁻ lies too close to its singlet to be sure of its spin. Its own record has more doubts.", "ωB97M-V": 2.78, "PBE0-D3(BJ)": 2.69, "r²SCAN-D4": 2.66, "CCSD(T)": 2.92}, {"member": "e⁻ + Ru(allyl)Br → Ru(allyl)⁻ + Br (X = Br)", "note": "The triplet of Ru(allyl)⁻ lies too close to its singlet to be sure of its spin. In ωB97M-V, Ru(allyl)⁻ is a mixture of spins (⟨S²⟩ is 0.88, against 0.00 for a pure singlet), and no energy is corrected for that. Its own record has more doubts.", "ωB97M-V": 3.35, "PBE0-D3(BJ)": 3.45, "r²SCAN-D4": 3.49, "B2GP-PLYP-D3(BJ)": 3.38, "CCSD(T)": 3.29}, {"member": "e⁻ + Ru(allyl)I → Ru(allyl)⁻ + I (X = I)", "note": "The triplet of Ru(allyl)⁻ lies too close to its singlet to be sure of its spin. In ωB97M-V, Ru(allyl)⁻ is a mixture of spins (⟨S²⟩ is 0.88, against 0.00 for a pure singlet), and no energy is corrected for that. Its own record has more doubts."}]}]}